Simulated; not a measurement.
{"formula": "CuHg2Pt2O6", "space_group": "C2/m", "property": "band gap", "method": {"name": "HSE06, without phonons or spin–orbit coupling", "program": "dft", "known_error": "In our tests HSE06 left no gap in two magnets that are measured to have one of about 1 eV or more."}, "notes": ["The calculation keeps the crystal's symmetry, so it could miss a gap that needs orbitals or charges to order, or atoms to pair.", "The remaining notes are on the crystal's structure and ground state.", "r²SCAN binds monovalent Cu in oxides too weakly against divalent Cu and the metal, by about 0.1 eV for each Cu atom in our test against measurement. So it makes Cu₂O unstable against CuO and Cu, though the real one is stable.", "Without a U, r²SCAN can turn an insulating oxide or halide with moments into a metal.", "r²SCAN can give a metal moments that are too large, or that the real one lacks, and can choose the wrong order."], "values": {"band_gap_eV": 0.0}, "structure": {"cell": {"a": 5.352, "b": 9.145, "c": 7.374, "beta": 106.8}, "sites": [["Cu", "2a", 0, 0, 0], ["Hg", "4h", 0, 0.2462, 0.5], ["Pt", "4g", 0, 0.3339, 0], ["O", "4i", 0.3876, 0, 0.1382], ["O", "8j", 0.1136, 0.1659, 0.8631]], "relaxed_in": "r²SCAN", "starting_structure": "a calculated one from the Alexandria database"}, "ground_state": {"method": "r²SCAN", "program": "dft", "energy_above_hull_meV_per_atom": 101, "band_gap_eV": 0.0, "band_gap_with_spin_orbit_eV": 0.0, "magnetic_order": "antiferromagnetic"}, "notes_on_the_results": {"notes": ["The remaining notes are on the crystal's structure and ground state.", "Spin–orbit coupling takes the ground state's density of states at the Fermi level from 0.09 to 0.12 per eV per atom."]}, "run_times": {"this_property": ["HSE06 single point with band energies (22 atoms, 45 k-points, bands at 12 k-points, spin-polarised): 2.8 min on 16 vCPUs (Intel Xeon).", "HSE06 single point with band energies (22 atoms, 45 k-points, bands at 12 k-points, spin-polarised): 75 s on 32 vCPUs (Intel Xeon).", "PBEsol+U single point, 6 runs (22 atoms, 9 k-points, spin-polarised): 7 to 19 s each on 4 vCPUs (Intel Xeon), summing to 79 s.", "PBEsol+U search for the lowest filling of the orbitals (22 atoms, 9 k-points, spin-polarised, light settings): 83 s on 4 vCPUs (Intel Xeon).", "Together these used 96 vCPU-minutes."]}}